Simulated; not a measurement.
{"step": "Ru(hfac)2(CO)2* → Ru(hfac)2(CO)* + CO*", "covered_by": "Si*, 20 in the cell, or 12.6 a nm²", "abbreviations": {"hfac": "hexafluoroacetylacetonate, C5HO2F6"}, "face": "Ru(0001)", "about": "Part of a network of reactions for the thermal atomic layer deposition of Ru on itself. The slab was cut from the crystal at rev-vdW-DF2's lattice (a = 2.711, c = 4.276 Å), and is 6.4 Å thick, with its lowest 50% of atoms held. In rev-vdW-DF2's tests of this slab with Cl, CO and an adatom, a finer k-mesh than the energies' moved an energy of adsorption by up to 0.01 eV (0.5%), a wider cell (where the site was the same) by 0.01 eV (0.6%), and more held layers by 0.07 eV (3.3%), where the percentages are of those energies' mean size.", "method": "Plane-wave PAW DFT in our DFT code. rev-vdW-DF2 made the structures and vibrations, from starts that learned potentials proposed, and r²SCAN+rVV10, optB88-vdW and RPBE are single points on those structures. optB88-vdW is close kin to rev-vdW-DF2, so their agreement shows little. RPBE has no dispersion, so it binds large fragments too weakly, to the slab and to each other. A star marks what is adsorbed. Energies are electronic, with no zero-point energy unless they say so. PET-MAD ran with D3 dispersion. The slab is Ru100, with its lowest 50 atoms held, in a cell of 1.59 nm² by 30 Å, with a dipole correction. Its k-mesh is 2×2 shifted for structures and 3×3 shifted for energies, which are extrapolated from a Gaussian smearing of 0.2 eV. Each energy had a search for lower electronic states. rev-vdW-DF2's also tested for a magnet, and the other methods have spin only where it found one. In a bond or a structure the slab's atoms are marked (s) and the layer's (l), and z is from the slab's highest atom under the layer alone. Atoms count as bonded within 1.22 times the sum of their covalent radii plus 0.1 Å, and hollows of different stacking aren't told apart. Wavenumbers are with the slab held still, so by the reduced mass the stretch of a bond to one of its atoms is too low, by up to about half where that atom is much the lighter. The layer is held still too, so the stretch of a heavy atom's bond to one of its light atoms can be several times too low. The layer serves as the surface. Its atoms stay near their places in the lowest arrangement found in which all touch the slab, and none of the slab's moves by over about 1.8 Å. Each energy is taken against that layer alone. Whatever the equation names is added to the whole layer. Whether such a layer would form, or last at a process's temperature, isn't tested here. Each reactant and product is at its lowest found, in a cell of its own with the whole layer. But Ru(hfac)2(CO)2* was sought by landing the free molecule, so a lower form may lie behind a barrier. A path may pass through such a form, and the values still count from the given one.", "the_layer_alone_in_rev-vdW-DF2": {"copies_by_their_bonds": {"Si to 3 Ru": 17, "Si to 2 Ru": 3}, "contacts_of_bonding_length_between_copies": {"Si–Si": 27}}, "search": "The learned potential PET-MAD began 18 scans and 40 guesses with the bonds half made, and refined the lowest. Another search began from a low pose of Ru(hfac)2(CO)2* that DFT had relaxed. DFT tried only the lowest few paths, and a lower one may exist. Moves between sites are taken to be faster than the step.", "known_errors": ["Against 15 barriers of small molecules on Ru, Rh, Ir and NiAl, derived from measurements (three are those of functionals that match molecular beams, one of them RPBE), the mean absolute error was 0.41 eV (46% of the mean size) in rev-vdW-DF2, 0.50 (55%) in r²SCAN+rVV10, 0.35 (39%) in optB88-vdW and 0.16 (18%) in RPBE. On average rev-vdW-DF2 put the 7 from the gas 0.56 eV (77%) too low, the 5 splittings on the surface 0.29 eV (31%) too low and the 3 recombinations 0.28 eV (22%) too high. In rev-vdW-DF2, 29 differences between them of over 0.2 eV (0.87 on average) were 58% off, and 86% had the right sign. So rev-vdW-DF2 missed our pass mark (0.2 eV and 25%, with differences under 50% off and 85% right in sign). RPBE met it. Trends between faces are barely tested. No measured case had a halogen, a precursor or a large ligand, or was on Mo or a silicide.", "In all 26 whole reactions that were checked against tabulated enthalpies (of metal halides, carbonyls and RuO₄), all four methods put the way from the gaseous precursor to the film too far uphill, by a mean 1.6 to 1.9 eV a molecule (47% to 57% of the mean size). Their spread doesn't show this error, and how it's shared among the steps is unknown.", "That check is of clean faces. Among spectators only two values were checked, water's binding among O on Ru and CO's barrier to burning among O on Rh (with 0.44 of a layer, against the measured 0.5), and the mean absolute error was 0.18 eV (20% of the mean size) in rev-vdW-DF2, 0.33 (37%) in r²SCAN+rVV10, 0.18 (21%) in optB88-vdW and 0.27 (30%) in RPBE. These are too few for a pass.", "A lower arrangement may exist. A fragment that is no step's reactant has seldom had such a start.", "Of 161 random states and tops on covered faces, a search twice as long from another seed found one lower by over 0.1 eV for 29 (18%), by 1.12 eV at most, and only a higher one for 25. It found one for 1 of the 2 that had none.", "In 14 random cases with no spin in the narrower cells, VASP's r²SCAN+rVV10 gave the saddles' heights over their two ends within 0.008 eV of this program's on average (1.0% of their mean size), and 0.04 eV at worst."], "outcome": "The top is a saddle that was converged on DFT's forces, with a negative curvature along its mode. DFT relaxations from its two sides gave the structures before and after it. Those could stop at 0.05 eV/Å, so either may be a shelf and no true minimum.", "top_above_the_reactants_eV": {"covered": {"rev-vdW-DF2": 0.95, "r²SCAN+rVV10": 1.03, "optB88-vdW": 0.9, "RPBE": 0.95, "range": "0.13 eV, 14% of their mean size (0.13 eV without RPBE)"}, "clean": {"rev-vdW-DF2": 0.33, "r²SCAN+rVV10": 0.48, "optB88-vdW": 0.38, "RPBE": -0.48}}, "top_above_the_free_molecule_eV": {"covered": {"rev-vdW-DF2": -0.91, "r²SCAN+rVV10": -1.63, "optB88-vdW": -0.99, "RPBE": 3.07, "range": "4.70 eV, 285% of their mean size (0.72 eV without RPBE)", "signs": "differ, but only by RPBE's"}, "clean": {"rev-vdW-DF2": -3.02, "r²SCAN+rVV10": -3.97, "optB88-vdW": -3.1, "RPBE": 0.56}}, "rise_of_the_top_from_the_clean_face_eV": {"rev-vdW-DF2": 2.1, "r²SCAN+rVV10": 2.35, "optB88-vdW": 2.11, "RPBE": 2.51, "range": "0.41 eV, 18% of their mean size (0.25 eV without RPBE)", "signs": "agree"}, "rates": {"about": "By transition-state theory, at kT/h over the highest in free energy of the top and the two sides, with no tunnelling, diffusion or count of equivalent paths. Where two fragments meet, a constant is per site, and is to be multiplied by both coverages. The adsorbate's atoms vibrate harmonically on a rigid slab, with imaginary modes and those under 50 cm⁻¹ raised to that, which understates the entropy of what is loosely bound. They leave out the layer's own vibrations and the entropy of its arrangements. The products apart have no energy here, so no rise to them is counted.", "°C": [200, 300, 400], "forward": {"rev-vdW-DF2_zero_point_change_to_the_top_eV": -0.02, "rev-vdW-DF2_prefactor_over_the_top_at_300_°C_per_s": "1.3e+13", "log10_rate_constant_per_s": {"rev-vdW-DF2": [3.2, 5.0, 6.2], "r²SCAN+rVV10": [2.3, 4.2, 5.6], "optB88-vdW": [3.7, 5.4, 6.6], "RPBE": [3.2, 4.9, 6.2], "range": [1.4, 1.2, 1.0], "range_without_RPBE": [1.4, 1.2, 1.0]}}, "from_the_gas": {"about": "Of an ideal gas that is trapped at every collision, and then either leaves or takes this step, on 15 sites a nm².", "collisions_per_site_and_s_at_10_Pa": [3400.0, 3100.0, 2800.0], "log10_chance_per_collision": {"rev-vdW-DF2": [0.0, -0.2, -1.1], "r²SCAN+rVV10": [0.0, 0.0, 0.0], "optB88-vdW": [0.0, -0.1, -0.6], "RPBE": [-40.4, -34.9, -30.9], "range": [40.4, 34.9, 30.9], "range_without_RPBE": [0.0, 0.2, 1.1]}}}, "in_rev-vdW-DF2": {"apart": {"Ru(hfac)2(CO)2*": "Ru to 1 Si; C to 2 Si; O to 1 Si (×3); C to 1 Si (×3)"}, "along_the_path": {"before": {"eV_against_the_top_on_the_structures_mesh": -0.92, "parting_Ru1–C4_Å": 2.04, "bonded": "Ru to 1 Si; C to 2 Si; O to 1 Si (×3); C to 1 Si (×3)"}, "top": {"eV_against_the_top_on_the_structures_mesh": 0.0, "parting_Ru1–C4_Å": 3.59, "bonded": "Ru to 1 Si; C to 1 Ru and 2 Si; O to 1 Si (×3); C to 1 Si (×3)"}, "after": {"eV_against_the_top_on_the_structures_mesh": -1.55, "parting_Ru1–C4_Å": 4.66, "bonded": "Ru to 1 Si; C to 1 Ru and 2 Si; O to 1 Si (×3); C to 1 Si (×3)"}}, "at_the_top": {"bonds_to_the_slab_Å": {"Ru1–Si(l)": [2.41], "C4–Si(l)": [1.89, 2.26], "C4–Ru(s)": [2.04], "O5–Si(l)": [1.82], "C10–Si(l)": [2.07], "O11–Si(l)": [1.69], "C22–Si(l)": [2.27], "C24–Si(l)": [1.93], "O25–Si(l)": [1.85]}, "own_bonds_Å": {"Ru1–C2": 1.84, "C2–O3": 1.16, "C4–O5": 1.33, "Ru1–O6": 2.1, "O6–C7": 1.29, "C7–C8": 1.38, "C8–C10": 1.48, "Ru1–O11": 2.16, "C10–O11": 1.48, "C10–C12": 1.54, "C12–F13": 1.35, "C12–F14": 1.35, "C12–F15": 1.36, "C7–C16": 1.55, "C16–F17": 1.36, "C16–F18": 1.34, "C16–F19": 1.36, "Ru1–O20": 2.03, "O20–C21": 1.26, "C21–C22": 1.43, "C22–C24": 1.54, "Ru1–O25": 2.18, "C24–O25": 1.46, "C24–C26": 1.54, "C26–F27": 1.35, "C26–F28": 1.35, "C26–F29": 1.35, "C21–C30": 1.54, "C30–F31": 1.35, "C30–F32": 1.35, "C30–F33": 1.34}, "bader_charge_e": -4.73, "bader_charges_e": {"Ru1": 0.94, "C2": 0.93, "O3": -1.1, "C4": -0.31, "O5": -1.28, "O6": -1.05, "C7": 0.75, "C8": -0.07, "C10": -0.06, "O11": -1.29, "C12": 1.75, "F13": -0.62, "F14": -0.63, "F15": -0.66, "C16": 1.75, "F17": -0.62, "F18": -0.62, "F19": -0.63, "O20": -1.04, "C21": 0.84, "C22": -0.29, "C24": -0.12, "O25": -1.22, "C26": 1.76, "F27": -0.64, "F28": -0.64, "F29": -0.62, "C30": 1.78, "F31": -0.62, "F32": -0.63, "F33": -0.61}, "work_function_eV": {"the_layer_alone": 4.98, "with_it": 5.69}, "wavenumbers_cm-1": "154i 27 33 40 42 51 55 58 65 69 72 77 82 89 92 104 111 131 139 147 164 176 178 201 215 221 237 246 253 256 271 272 289 292 331 351 358 367 377 397 435 447 462 469 477 491 497 500 505 511 526 545 548 558 563 570 593 594 608 644 648 660 683 689 703 717 737 760 770 789 862 876 909 913 958 984 1035 1051 1069 1088 1097 1100 1102 1110 1116 1121 1127 1152 1167 1171 1213 1222 1375 1397 1510 1534 1959 3004 3091", "structure_Å": "Ru1 0.00 0.00 3.71; C2 -0.58 1.65 4.28; O3 -0.94 2.66 4.71; C4 1.33 2.47 1.46; O5 2.34 2.65 2.31; O6 -0.61 -1.15 5.35; C7 -1.35 -2.19 5.16; C8 -2.33 -2.42 4.22; H9 -2.84 -3.38 4.26; C10 -2.98 -1.36 3.42; O11 -2.01 -0.34 2.97; C12 -3.97 -0.59 4.31; F13 -3.38 -0.04 5.39; F14 -4.95 -1.41 4.74; F15 -4.57 0.44 3.64; C16 -1.11 -3.34 6.16; F17 -2.27 -3.69 6.78; F18 -0.23 -3.02 7.11; F19 -0.66 -4.46 5.52; O20 1.76 0.43 4.61; C21 2.89 -0.04 4.34; C22 3.21 -1.01 3.35; H23 4.21 -1.45 3.51; C24 2.23 -2.17 3.06; O25 0.80 -1.89 2.99; C26 2.39 -3.24 4.16; F27 3.68 -3.64 4.29; F28 1.65 -4.34 3.88; F29 1.99 -2.76 5.35; C30 4.03 0.63 5.16; F31 4.04 1.96 4.95; F32 5.24 0.14 4.81; F33 3.84 0.40 6.47; Si(l) 0.85 0.26 1.47; Ru(s) 0.97 1.73 -0.40; Si(l) -0.48 2.98 1.49; Si(l) 3.95 2.58 1.47; Si(l) -3.89 -1.96 1.66; Si(l) -1.90 -0.02 1.31; Si(l) 3.86 0.08 1.47; Si(l) 2.55 -2.64 1.22; Si(l) -0.08 -2.42 1.45"}}, "notes": ["Ru(hfac)2(CO)2* is taken as it lands from the gas, with no full bond from its Ru to the slab. A form with one may be much lower, and may be the one in which it lands on another face.", "The two faces' tops are bound in unlike ways, so their difference includes a change of path.", "Where a top lies below the reactants or the products, the barrier is only the rise to the higher of those.", "In RPBE the reactant lies above the free molecule at this structure, so barriers and rates from that state mean little there."], "doubts": ["Some of these results are doubtful; see the notes after them."], "notes_on_the_results": {"doubts": ["Ru(hfac)2(CO)2* moves an atom of the slab or the layer by 1.49 Å, so it doesn't simply lie on the face as that was cut.", "In rev-vdW-DF2 3 of 7 starts of Ru(hfac)2(CO)2* didn't stay as they were. The lowest of those moved an atom of the surface by 1.8 Å, 1.06 eV above the given state.", "The top moves an atom of the slab or the layer by 0.85 Å, so it doesn't simply lie on the face as that was cut."]}, "run_times": ["a search for a fragment's layers with the learned potential PET-MAD (137 atoms): 3,958 s on 16 vCPUs (AMD EPYC).", "anneals by molecular dynamics, and relaxations with a learned potential, and not DFT (120 atoms): 50 s on one shared H100.", "relaxations with a learned potential, and not DFT (120 atoms): 1 s on one shared H100.", "rev-vdW-DF2 relaxation of a slab in our DFT code, 5 runs (120 atoms): 165 to 324 s each on 16 vCPUs (AMD EPYC, Intel Xeon).", "rev-vdW-DF2 single point on a slab in our DFT code, with a search for lower electronic states, 2 runs (120 atoms): 242 to 1,094 s each on 16 vCPUs (Intel Xeon).", "a search for a fragment's poses with the learned potential PET-MAD (153 atoms): 1,843 s on 16 vCPUs (Intel Xeon).", "a search for a step's saddles with the learned potential PET-MAD, 2 runs (153 atoms): 3,860 to 6,623 s each on 16 vCPUs (AMD EPYC).", "rev-vdW-DF2 search for a saddle and its ends in our DFT code, with the learned potential PET-MAD choosing the steps, 2 runs (153 atoms): 2,732 to 3,650 s each on 16 vCPUs (AMD EPYC).", "a run of our DFT code that needed more memory, 2 runs (120 to 153 atoms): 522 to 539 s each on 16 vCPUs (Intel Xeon).", "rev-vdW-DF2 single point on a slab in our DFT code, with a search for lower electronic states, 2 runs (120 to 153 atoms): 619 to 1,443 s each on 32 vCPUs (AMD EPYC, Intel Xeon).", "r²SCAN+rVV10 single point on a slab in our DFT code, with a search for lower electronic states, 2 runs (120 to 153 atoms): 519 to 680 s each on 16 vCPUs (AMD EPYC).", "optB88-vdW single point on a slab in our DFT code, with a search for lower electronic states, 2 runs (120 to 153 atoms): 121 to 229 s each on 16 vCPUs (AMD EPYC).", "RPBE single point on a slab in our DFT code, with a search for lower electronic states, 2 runs (120 to 153 atoms): 126 to 141 s each on 16 vCPUs (AMD EPYC).", "rev-vdW-DF2 force constants of an adsorbate by finite differences in our DFT code, 6 runs (153 atoms): 1,519 to 2,767 s each on 16 vCPUs (AMD EPYC, Intel Xeon)."]}